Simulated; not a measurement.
{"material": "amorphous Sb₂₅Ge₁₉Se₅₆", "nominal_atomic_percent": {"Ge": 19.0, "Sb": 25.0, "Se": 56.0}, "how_its_cells_were_made": "A learned potential (a NEP) cooled 6 melts of about 100 atoms (starting temperature 1200 K) at 0.7 K/ps, under 0.3 GPa, and another, PET-MAD, annealed them. VASP, in r²SCAN+rVV10 without spin, then relaxed each glass's atoms and volume at 0 K. The melts were cooled under a load, which was chosen to bring six trial glasses near their measured densities. So fast a quench leaves more disorder than a real glass has, and the composition may really crystallise or unmix.", "cell": "Number 4 of 6. One cell's values scatter about the glass's.", "atoms_in_the_cell": {"Ge": 19, "Sb": 26, "Se": 57}, "structure": {"method": "A learned potential's quench, last relaxed in r²SCAN+rVV10 by our DFT code.", "cubic_cell_side_angstrom": 14.482, "positions_angstrom": {"Ge": [[7.22, 6.45, 9.01], [8.81, 13.57, 4.55], [2.58, 1.65, 4.37], [13.08, 13.26, 10.86], [7.45, 9.16, 4.71], [10.79, 13.92, 3.03], [12.65, 5.41, 0.44], [7.81, 3.23, 3.73], [0.98, 4.74, 6.26], [0.79, 8.6, 11.66], [6.63, 10.81, 7.83], [12.69, 5.98, 3.88], [14.26, 12.44, 5.65], [13.68, 8.56, 13.69], [7.88, 8.98, 8.96], [0.59, 10.47, 8.15], [3.8, 1.27, 0.81], [9.45, 10.62, 2.22], [8.52, 9.66, 14.4]], "Sb": [[4.08, 8.56, 10.45], [1.52, 13.77, 13.74], [8.24, 12.73, 10.45], [10.16, 7.22, 6.82], [4.82, 9.86, 1.63], [12.58, 2.68, 9.75], [12.88, 0.87, 3.83], [10.27, 3.52, 2.67], [5.99, 8.35, 12.75], [8.05, 13.43, 0.14], [5.87, 4.27, 0.35], [1.7, 5.51, 8.84], [2.79, 13.38, 4.33], [4.79, 4.8, 5.73], [5.37, 12.75, 10.97], [14.04, 3.47, 12.03], [7.11, 1.52, 6.98], [9.2, 2.69, 9.93], [10.82, 7.39, 0.5], [1.17, 7.91, 2.17], [9.14, 5.18, 12.49], [3.52, 8.1, 5.58], [5.59, 2.2, 11.18], [12.07, 13.41, 14.17], [11.77, 10.06, 10.47], [0.53, 1.44, 8.58]], "Se": [[8.02, 12.71, 7.87], [7.61, 7.23, 6.07], [2.41, 6.73, 11.48], [2.4, 10.34, 11.33], [6.68, 6.0, 11.57], [2.68, 2.79, 2.27], [0.46, 12.81, 3.38], [8.05, 10.11, 11.04], [11.5, 0.2, 11.88], [4.26, 5.63, 8.18], [0.76, 14.16, 10.56], [8.64, 5.63, 0.47], [6.61, 8.27, 2.69], [13.29, 5.13, 10.16], [10.99, 2.38, 4.87], [0.54, 2.53, 5.31], [10.16, 0.55, 0.88], [6.1, 1.69, 0.46], [7.74, 12.38, 2.62], [10.31, 5.97, 3.64], [7.12, 0.93, 4.11], [2.43, 5.73, 4.56], [9.62, 1.17, 7.93], [7.76, 3.9, 6.05], [0.73, 9.92, 0.63], [10.08, 9.56, 8.03], [3.34, 13.45, 1.25], [7.93, 1.22, 11.83], [4.59, 11.34, 8.95], [2.1, 3.08, 9.84], [14.09, 0.61, 0.35], [13.78, 8.6, 9.53], [1.82, 12.99, 6.78], [2.38, 9.63, 3.86], [6.05, 4.61, 2.92], [4.72, 0.36, 9.59], [12.55, 14.03, 6.08], [12.11, 12.2, 8.98], [11.85, 3.6, 13.57], [13.21, 8.15, 3.13], [13.62, 10.25, 6.13], [9.67, 11.73, 13.51], [10.73, 7.23, 12.38], [4.18, 7.79, 0.2], [6.73, 3.43, 9.12], [9.67, 5.79, 8.92], [0.2, 6.29, 14.07], [6.36, 10.99, 14.2], [2.15, 8.5, 7.71], [4.07, 2.34, 6.16], [13.23, 5.65, 6.16], [11.62, 11.75, 2.32], [9.65, 9.99, 4.56], [13.54, 4.31, 2.44], [5.78, 10.64, 5.57], [13.45, 11.42, 12.33], [2.77, 1.51, 13.16]]}}, "density": {"method": "The volume that VASP's r²SCAN+rVV10 gave after the learned potential's quench.", "known_error": "It was about 4% under the measured density in 32 chalcogenide glasses and films.", "g_per_cm3": 4.95}, "thermal_conductivity": {"method": "Calculated by the harmonic theory of Allen and Feldman, in r²SCAN+rVV10 without spin, by our plane-wave PAW DFT code. That relaxed the cell's atoms again at its volume, to 0.003 eV/Å, and found its force constants by perturbation theory, at 300 eV and Γ. They were interpolated to 4×4×4 wavevectors, with the long-ranged forces of the Born charges. A mode's diffusivity sums its couplings to the others by the heat flux, and we gave that sum's delta function a Gaussian's standard deviation of 0.36 meV, which is four spacings of the lower half of the modes. The modes have Bose–Einstein statistics, and the structure is frozen at every temperature. Anharmonicity, the long free paths of sound waves, any electrons' heat and a film's interfaces are left out.", "known_error": "It usually reads low, and it failed its check on changes. For about 35 chalcogenide glasses and films at room temperature, it gave a median of about 0.75 of the measured value, and 0.6 to 1.15 for eight in ten. Most bulk selenides read about 0.7, as did Ge₂Sb₂Te₅, the best-measured film, while one laboratory's films and two Te-rich glasses mostly read high. It followed the changes among bulk Ge–Ga–Se glasses, but among like tellurides it did worse than assuming none. Other temperatures are unchecked, and many such glasses soften or crystallise below 600 K.", "cautions": ["Some of these results are doubtful; see the notes after them."], "at_300_k_w_per_m_k": 0.168, "along_x_y_and_z_at_300_k_w_per_m_k": [0.16, 0.154, 0.189], "by_temperature_w_per_m_k": {"100 K": 0.151, "150 K": 0.161, "200 K": 0.165, "250 K": 0.166, "300 K": 0.168, "400 K": 0.169, "500 K": 0.169, "600 K": 0.169}, "notes_on_the_results": {"cautions": ["In this cell, some interpolated modes away from Γ are imaginary, and are left out."]}}, "dielectric_response": {"method": "Perturbation theory in r²SCAN+rVV10 by our DFT code, on one shifted k-point, with the ions' part from the harmonic modes at Γ. One soft mode can dominate that part in a cell.", "known_error": "These weren't checked against measurements, and defect levels in a quenched cell's gap can inflate them. In 99 chalcogenide cells the electronic constant was a median 6% above that of a method in VASP, and the static one 9%. In this cell, the program warned that the k-points may be too few for this response.", "electronic_dielectric_constant": 10.6, "static_dielectric_constant": 23.5, "mean_born_charges_e": {"Ge": 2.17, "Sb": 2.67, "Se": -1.94}}, "run_times": ["r²SCAN+rVV10 relaxation, perturbation theory with a field and Allen–Feldman sums in our DFT code (102 atoms): 1,053 s on 16 vCPUs (AMD EPYC)."]}